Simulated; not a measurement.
{"formula": "AgHg2GaS4", "space_group": "I-42m", "property": "band gap under pressure", "method": {"name": "r²SCAN, from cells of slightly less and more volume with the shape and atoms relaxed, at 0 K", "program": "dft", "known_error": "In our tests of r²SCAN on nine mostly stiff crystals without moments, the gap's dE/d ln V was on average 1.0 eV from the measured one and its dE/dP 7 meV per GPa, though a soft crystal's error per GPa can be many times that."}, "notes": ["The slopes leave out spin–orbit coupling, which can change them.", "The remaining notes are on the crystal's structure and ground state.", "r²SCAN puts Cu's and Ag's filled d levels too high, so such a compound's gap is typically 0.6 to 1.1 eV too narrow, and can close."], "structure": {"cell": {"a": 5.842, "c": 11.123}, "sites": [["Ag", "2a", 0, 0, 0], ["Hg", "4d", 0, 0.5, 0.25], ["Ga", "2b", 0, 0, 0.5], ["S", "8i", 0.2304, 0.2304, 0.3856]], "relaxed_in": "r²SCAN", "starting_structure": "a calculated one, made by putting other elements into a structure from the Materials Project or the Crystallography Open Database and relaxing it with the learned potential PET-OMat"}, "values": {"gap_slope_with_pressure_meV_per_GPa": 35.2, "gap_slope_with_log_volume_eV": -2.21, "least_direct_gap_slope_with_log_volume_eV": -2.21, "hydrostatic_bulk_modulus_GPa": 62.8}, "ground_state": {"method": "r²SCAN", "program": "dft", "energy_above_hull_meV_per_atom": 18, "band_gap_eV": 0.54, "band_gap_with_spin_orbit_eV": 0.52, "magnetic_order": "none"}, "notes_on_the_results": {"notes": ["With 2% less and more volume (steps of 0.02 in ln V), and the shape and atoms relaxed, the pressure changes by +1.31 and −1.20 GPa, which is a bulk modulus of 62.8 GPa. Each 1% of volume changes a by 0.30% and c by 0.40%.", "The r²SCAN gap changes by +45 meV when squeezed and by −44 meV when stretched, so dE/d ln V is −2.21 eV and dE/dP is 35.2 meV per GPa.", "The gap stays direct, so the least direct gap has nearly the same slope."]}, "run_times": {"this_property": ["r²SCAN relaxation in a fixed cell, 5 runs (8 atoms, 200 k-points): from 11 s (1 step) to 21 s (3 steps) on 4 vCPUs (AMD EPYC), summing to 75 s.", "r²SCAN single point with band energies, 3 runs (8 atoms, 147 k-points, bands at 37 k-points): 9 to 10 s each on 4 vCPUs (AMD EPYC), summing to 29 s.", "Together these used 6.9 vCPU-minutes."]}}